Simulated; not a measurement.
{"formula": "Y3CuSnS7", "space_group": "P6_3", "property": "surface energy and band edges", "of": {"face": "(0 0 0 1)", "terminations": ["Sn, with 3 S at 1.13 Å beneath it as cut", "S, with 3 Y at 1.15 Å beneath it as cut"]}, "method": {"name": "r²SCAN on a slab", "program": "dft"}, "notes": ["The cut isn't flat, but goes round some atoms.", "The cut breaks 7.3 Y–S (2.75 to 3.16 Å) and 2.4 Sn–S (2.38 Å) bonds per nm², for the two new faces together.", "The slab's two sides differ, so its energy and stress are their means, and any pair of numbers is in the order of the terminations.", "The slab is bare and stoichiometric. A learned potential (PET-OMat) chose its cut.", "The values leave out spin–orbit coupling.", "The remaining notes are on the crystal's structure and ground state.", "r²SCAN puts Cu's and Ag's filled d levels too high, so such a compound's gap is typically 0.6 to 1.1 eV too narrow, and can close."], "caution": "Some of these results are doubtful; see the notes after them.", "values": {"mean_surface_energy_J_per_m2": null, "ionisation_energy_eV": null, "electron_affinity_eV": null}, "structure": {"cell": {"a": 9.736, "c": 6.259}, "sites": [["Y", "6c", 0.1526, 0.3602, 0], ["Cu", "2a", 0, 0, 0.3847], ["Sn", "2b", "1/3", "2/3", 0.5648], ["S", "2b", "1/3", "2/3", 0.184], ["S", "6c", 0.0831, 0.5612, 0.7449], ["S", "6c", 0.1161, 0.2607, 0.4173]], "relaxed_in": "r²SCAN", "starting_structure": "a calculated one from the Materials Project", "slab": {"atoms": 72, "thickness_A": 18.8, "surface_cell": {"a": 9.74, "b": 9.74, "gamma": 120.0}}}, "ground_state": {"method": "r²SCAN", "program": "dft", "energy_above_hull_meV_per_atom": 15, "magnetic_order": "none"}, "notes_on_the_results": {"notes": ["As cut, the slab has an electric field inside, from a polar cut or from charge that passes between its sides, and it wasn't relaxed. Another termination of this face needn't have one. Such a field tilts a slab's levels, and makes its energy depend on its thickness. So its figures are unreliable, and none is given as a value."], "on_the_method": {"known_error": "None applies, since it gives no value."}}, "run_times": {"this_property": ["The learned potential PET-OMat, first guess at the structure, which DFT may not use (24 atoms): 10 s on 4 vCPUs (AMD EPYC).", "The learned potential PET-OMat, screening and relaxations of candidate slabs, 5 runs (at most 128 atoms): from 74 s (1 face) to 7.8 min (13 faces) on 16 vCPUs, summing to 14 min.", "r²SCAN relaxation in a fixed cell, 8 runs (cell with vacuum): from 17 s (48 atoms, 6 k-points, 6 steps) to 2.3 min (120 atoms, 3 k-points, 8 steps) on 16 vCPUs, summing to 9.3 min.", "r²SCAN single point, 25 runs: from 15 s (72 atoms, 2 k-points, cell with vacuum) to 20 min (144 atoms, 24 k-points, cell with vacuum) on 16 vCPUs, summing to 88 min.", "r²SCAN single point, 7 runs: from 29 s (24 atoms, 36 k-points) to 67 s (24 atoms, 42 k-points) on 4 vCPUs (Intel Xeon), summing to 5.9 min.", "r²SCAN single point with band energies, 4 runs (bands at 14 k-points, cell with vacuum): from 2.5 min (72 atoms, 12 k-points) to 7.9 min (120 atoms, 8 k-points) on 16 vCPUs (Intel Xeon), summing to 20 min.", "r²SCAN single point with band energies (24 atoms, 36 k-points, bands at 1 k-point): 27 s on 4 vCPUs (Intel Xeon).", "HSE06 single point with band energies (24 atoms, 36 k-points, bands at 2 k-points): 65 s on 16 vCPUs (AMD EPYC).", "HSE06 single point, 4 runs (cell with vacuum): from 79 s (48 atoms, 4 k-points) to 2.3 min (72 atoms, 2 k-points) on 16 vCPUs (Intel Xeon), summing to 7.2 min.", "Together these used 38 vCPU-hours.", "These runs were for 9 cuts of its faces together."]}}